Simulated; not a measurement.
{"formula": "LiH", "space_group": "Fm-3m", "property": "the optical frequencies, with the atoms that move in each", "method": {"name": "lattice dynamics at Γ, starting from the crystal as relaxed in PBEsol", "program": "our DFT code", "run_in": "PBEsol", "as_run": ["Our DFT code calculated the vibrations at Γ by perturbation theory in PBEsol, for the relaxed crystal."], "in_general": "The harmonic frequencies at the zone centre of the primitive cell are calculated in the ground state's own method and magnetic order, for a metal or an insulator. They leave out the longitudinal shift, anharmonicity and the rest of the zone, so they can't show that a crystal is stable. Against 15 or more crystals' measurements, r²SCAN's and HSE06's highest frequency was typically 2 or 3% off, more if soft. Our DFT code gives the force constants, or VASP the forces on displaced atoms, from which our own scripts take them. The scripts impose the crystal's symmetry and the acoustic sum rule, and find the modes."}, "notes": ["Our DFT code calculated the vibrations at Γ by perturbation theory in PBEsol, for the relaxed crystal."], "structure": {"cell": {"a": 3.979}, "sites": [["Li", "4a", 0, 0, 0], ["H", "4b", 0.5, 0.5, 0.5]], "relaxed_in": "PBEsol", "starting_structure": "a measured one, of the deuterated compound, from the Crystallography Open Database"}, "values": {"lowest_optical_vibration_at_Γ_in_cm⁻¹": 621, "highest_vibration_at_Γ_without_the_longitudinal_shift_in_cm⁻¹": 621}, "notes_on_the_results": {"notes": ["Optical vibrations at Γ in cm⁻¹: 621 (×3). Its kinetic energy is 87% H and 13% Li. In a polar crystal these are the transverse frequencies.", "Each element's frequency in cm⁻¹, if one of its atoms moved in every primitive cell, all in step, with the other atoms held, as a root mean square over sites and directions: Li 221 and H 580. That leaves out the forces between an atom and its own copies, the nearest 2.8 Å away, so an atom that moved alone could be far faster. The root mean square of all the frequencies at Γ, with the three acoustic ones as zero, is 439 cm⁻¹."]}, "run_times": {"this_calculation": ["Our DFT code, PBEsol DFPT Γ-point phonons with their ground state (2 atoms, 10×10×10 k-mesh): 1 s on 4 vCPUs (Intel Xeon)."]}}